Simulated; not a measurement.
{"formula": "Na3H2F", "space_group": "P-3m1", "property": "spin–orbit splittings at the band edges", "method": {"name": "r²SCAN with spin–orbit coupling", "program": "dft", "known_error": "In our tests on 11 semiconductors with no atom heavier than tellurium, r²SCAN's split-off energies were typically 5% under the measured ones (in Carrier and Wei, arXiv:cond-mat/0403409), while its gaps are usually too narrow, and its spin splittings have had only one test against measurement (Sakano et al., arXiv:1205.3005)."}, "notes": ["The bands, and so the gap, were made self-consistent with spin–orbit coupling, with no atom moved.", "The crystal has an inversion, which with time reversal keeps every level twofold, so no band's spins are split.", "Coordinates of k are in the reciprocal axes of the conventional cell.", "The remaining notes are on the crystal's structure and ground state.", "The gap in r²SCAN is typically 20 to 30% too narrow, by our tests."], "structure": {"cell": {"a": 3.333, "c": 8.168}, "sites": [["Na", "1a", 0, 0, 0], ["Na", "2d", "1/3", "2/3", 0.3393], ["H", "2d", "1/3", "2/3", 0.83], ["F", "1b", 0, 0, 0.5]], "relaxed_in": "r²SCAN", "starting_structure": "a calculated one from the Open Quantum Materials Database"}, "values": {"r²SCAN_gap_without_the_coupling_eV": 4.2, "r²SCAN_gap_with_the_coupling_eV": 4.2, "valence_top_at": "near k = (0.3, 0.29, 0.5)", "conduction_bottom_at": "Γ", "valence_spin_splitting_meV": 0, "valence_spin_splitting_coefficient_α_eV_Å": 0, "conduction_spin_splitting_meV": 0, "conduction_spin_splitting_coefficient_α_eV_Å": 0}, "ground_state": {"method": "r²SCAN", "program": "dft", "energy_above_hull_meV_per_atom": 5, "magnetic_order": "none"}, "notes_on_the_results": {"notes": ["Without the coupling, neither edge is a threefold level that lies clear of the other bands, so no split-off energy is given."]}, "run_times": {"this_property": ["r²SCAN+SOC single point with band energies (6 atoms, 144 k-points, with a search for the band edges over many further k-points): 3 s on 16 vCPUs (Intel Xeon)."]}}